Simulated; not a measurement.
{"formula": "Sr6Co2RuO12", "space_group": "C2/m", "property": "magnetic ground state among collinear orders", "method": {"name": "r²SCAN+U (U = 2.3 eV on Co)", "program": "dft", "known_error": "On oxides and halides with a U in our tests, it told rightly whether a magnet has a net moment or is an antiferromagnet in 158 of 184, missed measured ordered moments by 0.3 μB on average, and gave an order to 10 of 11 that really have none. Its competing phases and elements may have used one too. Put on one zero, their energies agreed within 0.13 meV per atom in nine of ten, but about one magnetic run in fifty ended in another state."}, "notes": ["The moments are spins alone, and a site's is that within a sphere whose radius is about 0.4 of its atom's shortest bond. That holds only a third to three quarters of a 4d or 5d ion's spin.", "A label such as O1 counts that element's sites, in the structure's order.", "The polarisation is averaged over about 0.1 eV."], "caution": "Some of these results are doubtful; see the notes after them.", "values": {"magnetic_order": "ferromagnetic", "kind_of_order_is_decided_in_this_method": false, "net_moment_μB_per_formula_unit": 6.0, "magnetisation_T": 0.25, "site_moments_μB": {"Co": 1.72, "Ru": 1.48, "O1": -0.12, "O2": 0.1, "O3": -0.06, "O4": -0.05, "O5": 0.12}, "spin_polarisation_at_fermi_level_percent": 100, "whole_band_gap_of_the_insulating_spin_eV": 1.41, "list_of_orders": [{"order": "parallel spins", "energy_meV_per_magnetic_atom": 0}, {"order": "spins opposed in none of the Co–Co pairs at 3.84 Å, none of the Co–Ru pairs at 3.89 Å and all of the Co–Co pairs at 6.77 Å", "energy_meV_per_magnetic_atom": 1.0}, {"order": "spins opposed in none of the Co–Co pairs at 3.84 Å, all of the Co–Ru pairs at 3.89 Å and all of the Co–Co pairs at 6.77 Å", "energy_meV_per_magnetic_atom": 17.2}, {"order": "Co opposed to Ru (spins opposed in none of the Co–Co pairs at 3.84 Å, all of the Co–Ru pairs at 3.89 Å and none of the Co–Co pairs at 6.77 Å)", "energy_meV_per_magnetic_atom": 19.3}, {"order": "spins opposed in all of the Co–Co pairs at 3.84 Å, all of the Co–Ru pairs at 3.89 Å and half of the Co–Co pairs at 6.77 Å", "energy_meV_per_magnetic_atom": 149}]}, "structure": {"cell": {"a": 16.437, "b": 5.471, "c": 6.77, "beta": 113.83}, "sites": [["Sr", "4i", 0.1236, 0, 0.7184], ["Sr", "4i", 0.2181, 0, 0.2855], ["Sr", "4i", 0.4519, 0, 0.7101], ["Co", "4i", 0.3321, 0, 0.9996], ["Ru", "2a", 0, 0, 0], ["O", "4e", 0.25, 0.25, 0], ["O", "4i", 0.0537, 0, 0.3197], ["O", "4i", 0.2817, 0, 0.6879], ["O", "4i", 0.3853, 0, 0.3119], ["O", "8j", 0.0823, 0.2495, -0.0001]], "relaxed_in": "r²SCAN+U (U = 2.3 eV on Co)", "starting_structure": "a guess, made by putting other elements into another crystal's structure, and relaxing or resizing it with learned potentials"}, "ground_state": {"method": "r²SCAN+U", "program": "dft", "energy_above_hull_meV_per_atom": 3}, "notes_on_the_results": {"notes": ["By their coarse meshes of k-points, the list's energies can be several meV off.", "The magnetic order is undecided, since the lowest states are too close to rank with confidence. The values are for one of them. The pairs that O bridges at over 140° are Co–O–Co at 3.84 Å (180°); and Co–O–Ru at 3.89 Å (179°).", "This is the lowest state found from 21 collinear starts. The list's distances and energies, per Co or Ru atom, are from rougher runs with fewer k-points, on the structure relaxed from parallel spins. The list leaves out further states, from +35 up.", "The electrons with a U may settle in several states, and this is the lowest that a search found in this cell. The orbitals with a U have less symmetry than the starting structure, and the atoms were free to follow. A run that starts from free atoms' orbitals, with high parallel spins, ends instead in another metallic state with moments of 2.8 μB. That lies 7 meV per atom above the lowest state that a search of the orbitals finds, with both on a starting guess that a learned potential had relaxed and DFT hadn't.", "It is a half-metal, with its gap in the minority spin.", "The crystal comes out as a metal with its U, which suits insulators: a U favours moments, and an order of charges or orbitals that would open a gap can be missed.", "The ground state leaves out spin–orbit coupling, which is strong on Ru, and can change or remove the moments, and with them the order and any gap."]}}